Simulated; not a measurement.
{"formula": "Zr2Cu2Ga", "space_group": "Immm", "property": "plasma frequency and Fermi velocity", "method": {"name": "r²SCAN", "program": "The DFT code and BoltzTraP2 26.3.1", "known_error": "In our tests on 28 metals, its plasma frequencies missed the measured ones by 13% in the median and were mostly too high, most of all in the magnets Fe and FeSn, at 1.7 and 2.6 times the measured."}, "notes": ["BoltzTraP2 interpolated the bands from 408 irreducible k-points. The sums over the Fermi surface are at 300 K, without spin–orbit coupling. The plasma frequency is Drude's, unscreened. All electrons are taken to have one mean free path λ, which isn't calculated. Correlations that make electrons heavier are left out.", "These are the figures of the magnetic order that is given, and can change much with that order.", "The remaining notes are on the crystal's structure and ground state.", "r²SCAN can give a metal moments that are too large, or that the real one lacks, and can choose the wrong order."], "caution": "The crystal's structure or ground state is in some doubt; see the notes after the results.", "values": {"plasma_frequency_eV": 4.18, "rms_fermi_velocity_1e5_m_per_s": 3.94, "resistivity_times_mean_free_path_1e-16_ohm_m2": 12.2, "lowest_plasma_frequency_eV": 3.62, "highest_plasma_frequency_eV": 4.66, "resistivity_times_mean_free_path_along_best_axis_1e-16_ohm_m2": 10.0, "resistivity_times_mean_free_path_along_worst_axis_1e-16_ohm_m2": 15.6, "spin_polarisation_of_current_percent": 8}, "structure": {"cell": {"a": 3.969, "b": 5.283, "c": 8.018}, "sites": [["Zr", "4i", 0, 0, 0.2989], ["Cu", "4g", 0, 0.2717, 0], ["Ga", "2b", 0, 0.5, 0.5]], "relaxed_in": "r²SCAN", "starting_structure": "a calculated one from the Alexandria database"}, "ground_state": {"method": "r²SCAN", "program": "dft", "energy_above_hull_meV_per_atom": 85, "magnetic_order": "ferromagnetic", "kind_of_order_is_decided_in_this_method": false}, "notes_on_the_results": {"notes": ["The plasma frequency is 4.66 eV along a, 4.19 along b and 3.62 along c, with a root mean square of 4.18.", "The resistivity times λ is 10.0 × 10⁻¹⁶ Ω m² along a, 12.2 along b and 15.6 along c, with a harmonic mean of 12.2.", "The mean plasma frequency is 3.06 eV for the majority spin and 2.84 eV for the minority spin, which add in squares. In these sums the two spins have 0.44 and 0.28 states per eV and atom, with root-mean-square velocities of 3.69 and 4.29 × 10⁵ m/s. With one relaxation time, the current's spin polarisation is 8%, in favour of the majority spin.", "The remaining notes are on the crystal's structure and ground state.", "The magnetic order is undecided, since the lowest states are too close to rank with confidence."]}, "run_times": {"this_property": ["r²SCAN single point with band energies, 3 runs (5 atoms, 1,920 k-points, spin-polarised): from 24 s (bands at 152 k-points) to 35 s (bands at 408 k-points) on 16 vCPUs (Intel Xeon), summing to 93 s.", "BoltzTraP2, band interpolation and Boltzmann transport, 2 runs (5 atoms, 10 bands): 8 s (152 irreducible k-points) and 8 s (408 irreducible k-points) on 4 vCPUs (AMD EPYC).", "Together these used 26 vCPU-minutes."]}}